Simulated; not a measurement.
{"material": "GeI₂ on HfSe₃", "family": "stacked monolayers of unlike semiconductors", "design": {"first": "HfSe3", "second": "GeI2"}, "what": "The band offsets of one monolayer on another. The barrier for an electron is the second sheet's conduction edge less the first's, and for a hole the first's valence edge less the second's. Where a sheet's two faces are of different elements, the one named last faces the other sheet. A polar sheet's free structure may be given either way up. No sheet's stability was tested. Structures are Cartesian, in Å.", "method": "The programs are VASP 6.6.1 (our patched build r9) and our DFT code, both without spin polarisation. Each free sheet is relaxed in r²SCAN+rVV10 in VASP, within its structure type, after a rough relaxation in PBEsol. Its band edges against the vacuum are from HSE06 in VASP, plus a shift by spin–orbit coupling. Its r²SCAN edges, which are given for comparison, are also VASP's, without the coupling. For HfSe₃, the spin–orbit shift is from r²SCAN in VASP. For GeI₂, the spin–orbit shift is from r²SCAN in VASP. A slightly strained common cell gives the spacing, the binding and the dipole that joining makes, which is added to the offsets. The stack is relaxed in r²SCAN+rVV10 in VASP, with no dipole correction, and then in our DFT code, with a dipole correction, to forces of 0.03 eV/Å. Its binding and dipole are from single points in r²SCAN+rVV10 in our DFT code, with a dipole correction and without spin–orbit coupling. The common cell stands for a twisted or incommensurate stack, on which the spacing and binding depend. The sheets' mixing of states and screening of each other are left out, as are excitons, and an alloy is one ordered cell. The check against measurements used only VASP, with spin–orbit shifts from r²SCAN, so the steps in our DFT code are untested against measurement.", "check_against_measurements": {"summary": "No barrier for electrons was scored against a measurement in this family. Five between dichalcogenides of Mo, W or Pt were missed by 0.07 eV on average (Baranowski 2017, Li 2021, Catanzaro 2023, Zhao 2024, Zhang 2025). The one that was found for another sheet, from MoS₂ into BN, is converted from two measurements for holes that disagree (Xing 2020, Huberich 2026), and the calculation is 1.3 eV under their mean. The barrier for holes failed its check, mostly through doubtful measurements that it missed by up to 2.8 eV, as from WSe₂ into SnS₂ (Zribi 2019). It was 0.4 to 0.5 eV too small into BN from three dichalcogenides (Ulstrup 2019, Sushko 2020, Magorrian 2022), and 0.4 too large from MoSe₂ into PbI₂ (Xiao 2020). From WS₂ into GaS it is 0.97 eV, against 0.58 for stoichiometric GaS and 0.92 for a sulphur-poor film (Lu 2021). The least change below is a guess from those misses. No binding energy was checked.", "properties": {"barrier for electrons": {"bar": "unchecked", "least_change_taken_as_resolved": "0.6 eV"}}, "failed": {"barrier for holes": "an error in a change of 1.12 eV, against a bar of 0.35 and 1.07 for predicting no change, mostly through three doubtful measurements among nine"}}, "caution": "Some of these results are doubtful; see the notes after them.", "first": {"name": "HfSe3", "formula": "HfSe3", "structure_type": "chains of trigonal prisms, like ZrSe₃", "edges_against_the_facing_vacuum_eV": {"r2SCAN": {"valence": -5.581, "conduction": -4.835}, "HSE06": {"valence": -5.812, "conduction": -4.623}, "HSE06_with_spin_orbit_shift": {"valence": -5.667, "conduction": -4.614}}, "edges_in_this_cell's_zone": ["Γ", "0.60 Å⁻¹ from Γ"], "gap_eV": 1.053, "least_direct_gap_eV": 1.245, "vacuum_rise_from_far_to_facing_side_eV": 0.0, "before_relaxing": {"symbols": ["Se", "Hf", "Se", "Se", "Hf", "Se", "Se", "Se"], "cell": [[3.7495, 0.0, 0.0], [0.0, 5.448172, 0.0], [0.0, 0.0, 20.192354]], "positions": [[2.812125, 4.730988, 7.0], [0.937375, 3.537263, 8.615598], [2.812125, 2.343537, 7.0], [2.812125, 3.537263, 10.597301], [2.812125, 0.813177, 11.576756], [0.937375, 0.813177, 9.595053], [0.937375, 5.067623, 13.192354], [0.937375, 2.006902, 13.192354]]}, "relaxed": {"symbols": ["Se", "Hf", "Se", "Se", "Hf", "Se", "Se", "Se"], "cell": [[3.722391, 0.0, 0.0], [0.0, 5.417273, 0.0], [0.0, 0.0, 20.156427]], "positions": [[2.791793, 4.696473, 7.0], [0.930598, 3.517202, 8.612925], [2.791793, 2.337931, 7.0], [2.791793, 3.517202, 10.576239], [2.791793, 0.808565, 11.543501], [0.930598, 0.808565, 9.580187], [0.930598, 5.046568, 13.156427], [0.930598, 1.987836, 13.156427]]}}, "second": {"name": "GeI2", "formula": "GeI2", "structure_type": "octahedra, like CdI₂", "edges_against_the_facing_vacuum_eV": {"r2SCAN": {"valence": -6.037, "conduction": -3.591}, "HSE06": {"valence": -6.323, "conduction": -3.517}, "HSE06_with_spin_orbit_shift": {"valence": -6.225, "conduction": -3.56}}, "edges_in_this_cell's_zone": ["0.31 Å⁻¹ from Γ", "Γ"], "gap_eV": 2.665, "least_direct_gap_eV": 3.06, "vacuum_rise_from_far_to_facing_side_eV": -0.0, "before_relaxing": {"symbols": ["I", "Ge", "I"], "cell": [[3.7037, 0.0, 0.0], [-1.85185, 3.207498, 0.0], [0.0, 0.0, 16.922763]], "positions": [[-0.0, 2.138332, 7.0], [0.0, 0.0, 8.461381], [1.85185, 1.069166, 9.922763]]}, "relaxed": {"symbols": ["I", "Ge", "I"], "cell": [[4.22701, 0.0, 0.0], [-2.113505, 3.660698, 0.0], [0.0, 0.0, 17.496438]], "positions": [[-0.0, 2.440465, 7.0], [-0.0, 0.0, 8.748219], [2.113505, 1.220233, 10.496438]]}}, "alignment": "type I, with both carriers lowest in HfSe₃", "barriers_from_first_into_second_eV": {"electron": 1.046, "hole": 0.566}, "stack": {"principal_strains": [[0.0156, -0.0038], [0.0038, -0.0149]], "spacing_A": 3.615, "rigid_binding_meV_per_A2": 13.21, "rise_of_second_sheet_by_the_dipole_eV": -0.008, "before_relaxing": {"symbols": ["Se", "Hf", "Se", "Se", "Hf", "Se", "Se", "Se", "Se", "Hf", "Se", "Se", "Hf", "Se", "Se", "Se", "Se", "Hf", "Se", "Se", "Hf", "Se", "Se", "Se", "Se", "Hf", "Se", "Se", "Hf", "Se", "Se", "Se", "Se", "Hf", "Se", "Se", "Hf", "Se", "Se", "Se", "Se", "Hf", "Se", "Se", "Hf", "Se", "Se", "Se", "Se", "Hf", "Se", "Se", "Hf", "Se", "Se", "Se", "Se", "Hf", "Se", "Se", "Hf", "Se", "Se", "Se", "Se", "Hf", "Se", "Se", "Hf", "Se", "Se", "Se", "I", "Ge", "I", "I", "Ge", "I", "I", "Ge", "I", "I", "Ge", "I", "I", "Ge", "I", "I", "Ge", "I", "I", "Ge", "I", "I", "Ge", "I", "I", "Ge", "I", "I", "Ge", "I", "I", "Ge", "I", "I", "Ge", "I"], "cell": [[11.175398, 0.0, 0.0], [3.45866, 16.430687, 0.0], [0.0, 0.0, 27.126865]], "positions": [[8.280906, 6.205629, 7.0], [10.124136, 7.397879, 8.612925], [8.242234, 8.590129, 7.0], [8.26157, 7.397879, 10.576239], [8.217158, 10.136327, 11.543501], [10.079724, 10.136327, 9.580187], [10.149212, 5.851681, 13.156427], [10.09906, 8.944077, 13.156427], [8.36973, 0.728733, 7.0], [10.21296, 1.920983, 8.612925], [8.331059, 3.113233, 7.0], [8.350394, 1.920983, 10.576239], [8.305982, 4.659432, 11.543501], [10.168548, 4.659432, 9.580187], [10.238036, 0.374785, 13.156427], [10.187884, 3.467182, 13.156427], [4.555773, 6.205629, 7.0], [6.399003, 7.397879, 8.612925], [4.517102, 8.590129, 7.0], [4.536438, 7.397879, 10.576239], [4.492025, 10.136327, 11.543501], [6.354591, 10.136327, 9.580187], [6.42408, 5.851681, 13.156427], [6.373927, 8.944077, 13.156427], [4.644598, 0.728733, 7.0], [6.487828, 1.920983, 8.612925], [4.605926, 3.113233, 7.0], [4.625262, 1.920983, 10.576239], [4.58085, 4.659432, 11.543501], [6.443415, 4.659432, 9.580187], [6.512904, 0.374785, 13.156427], [6.462751, 3.467182, 13.156427], [8.192082, 11.682525, 7.0], [10.035312, 12.874775, 8.612925], [8.15341, 14.067025, 7.0], [8.172746, 12.874775, 10.576239], [8.128334, 15.613223, 11.543501], [9.9909, 15.613223, 9.580187], [10.060388, 11.328576, 13.156427], [10.010236, 14.420973, 13.156427], [12.006039, 6.205629, 7.0], [2.673871, 7.397879, 8.612925], [11.967367, 8.590129, 7.0], [11.986703, 7.397879, 10.576239], [11.942291, 10.136327, 11.543501], [2.629459, 10.136327, 9.580187], [2.698947, 5.851681, 13.156427], [2.648795, 8.944077, 13.156427], [0.919465, 0.728733, 7.0], [2.762695, 1.920983, 8.612925], [0.880793, 3.113233, 7.0], [0.900129, 1.920983, 10.576239], [12.031115, 4.659432, 11.543501], [2.718283, 4.659432, 9.580187], [2.787771, 0.374785, 13.156427], [2.737619, 3.467182, 13.156427], [4.466949, 11.682525, 7.0], [6.310179, 12.874775, 8.612925], [4.428278, 14.067025, 7.0], [4.447613, 12.874775, 10.576239], [4.403201, 15.613223, 11.543501], [6.265767, 15.613223, 9.580187], [6.335255, 11.328576, 13.156427], [6.285103, 14.420973, 13.156427], [11.917215, 11.682525, 7.0], [13.760445, 12.874775, 8.612925], [11.878543, 14.067025, 7.0], [11.897879, 12.874775, 10.576239], [11.853467, 15.613223, 11.543501], [13.716033, 15.613223, 9.580187], [2.610123, 11.328576, 13.156427], [13.735369, 14.420973, 13.156427], [11.692045, 12.949424, 20.126865], [10.930704, 15.231463, 18.378646], [9.304698, 13.405831, 16.630427], [7.678691, 11.5802, 20.126865], [6.91735, 13.862239, 18.378646], [5.291343, 12.036607, 16.630427], [10.82738, 8.841752, 20.126865], [10.066039, 11.123791, 18.378646], [8.440033, 9.298159, 16.630427], [3.665337, 10.210976, 20.126865], [2.903995, 12.493015, 18.378646], [12.453387, 10.667383, 16.630427], [6.814026, 7.472528, 20.126865], [6.052685, 9.754568, 18.378646], [4.426678, 7.928935, 16.630427], [9.962715, 4.73408, 20.126865], [9.201374, 7.01612, 18.378646], [7.575368, 5.190487, 16.630427], [2.800671, 6.103304, 20.126865], [2.03933, 8.385344, 18.378646], [11.588722, 6.559711, 16.630427], [5.949361, 3.364856, 20.126865], [5.188019, 5.646896, 18.378646], [3.562013, 3.821264, 16.630427], [9.09805, 0.626408, 20.126865], [8.336709, 2.908448, 18.378646], [6.710702, 1.082816, 16.630427], [1.936006, 1.995632, 20.126865], [1.174665, 4.277672, 18.378646], [10.724057, 2.45204, 16.630427], [8.543356, 15.687872, 20.126865], [4.323354, 1.539224, 18.378646], [6.156008, 16.144279, 16.630427], [4.530002, 14.318648, 20.126865], [0.31, 0.17, 18.378646], [13.318052, 14.775055, 16.630427]]}, "relaxed": {"symbols": ["Se", "Hf", "Se", "Se", "Hf", "Se", "Se", "Se", "Se", "Hf", "Se", "Se", "Hf", "Se", "Se", "Se", "Se", "Hf", "Se", "Se", "Hf", "Se", "Se", "Se", "Se", "Hf", "Se", "Se", "Hf", "Se", "Se", "Se", "Se", "Hf", "Se", "Se", "Hf", "Se", "Se", "Se", "Se", "Hf", "Se", "Se", "Hf", "Se", "Se", "Se", "Se", "Hf", "Se", "Se", "Hf", "Se", "Se", "Se", "Se", "Hf", "Se", "Se", "Hf", "Se", "Se", "Se", "Se", "Hf", "Se", "Se", "Hf", "Se", "Se", "Se", "I", "Ge", "I", "I", "Ge", "I", "I", "Ge", "I", "I", "Ge", "I", "I", "Ge", "I", "I", "Ge", "I", "I", "Ge", "I", "I", "Ge", "I", "I", "Ge", "I", "I", "Ge", "I", "I", "Ge", "I", "I", "Ge", "I"], "cell": [[11.175398, 0.0, 0.0], [3.45866, 16.430687, 0.0], [0.0, 0.0, 27.364052]], "positions": [[8.242259, 6.181223, 7.041801], [10.111781, 7.360491, 8.652909], [8.254173, 8.539892, 7.040788], [8.249366, 7.358922, 10.615234], [8.222102, 10.093045, 11.570756], [10.080523, 10.098154, 9.609245], [10.129613, 5.780004, 13.194042], [10.08733, 8.908077, 13.173509], [8.331296, 0.706427, 7.019817], [10.197406, 1.884983, 8.633912], [8.338834, 3.066153, 7.02258], [8.33415, 1.883044, 10.59605], [8.273607, 4.619549, 11.558335], [10.143378, 4.625446, 9.597511], [10.255823, 0.300002, 13.20028], [10.130331, 3.421118, 13.134523], [4.518175, 6.1808, 7.042207], [6.385699, 7.360201, 8.65391], [4.52871, 8.539489, 7.040127], [4.522342, 7.358613, 10.615955], [4.495361, 10.092433, 11.57048], [6.355031, 10.09192, 9.608728], [6.408707, 5.817275, 13.144864], [6.35286, 8.935635, 13.210869], [4.604281, 0.703472, 7.026115], [6.472807, 1.883918, 8.633229], [4.61187, 3.063004, 7.021283], [4.613022, 1.882944, 10.595384], [4.55028, 4.616122, 11.563035], [6.416626, 4.617722, 9.59894], [6.521879, 0.331322, 13.127251], [6.407477, 3.458525, 13.210866], [8.167064, 11.647522, 7.032213], [10.033521, 12.831176, 8.640745], [8.175555, 14.006832, 7.026136], [8.173383, 12.832874, 10.605016], [8.123826, 15.565486, 11.541707], [9.986062, 15.57175, 9.581709], [10.086506, 11.267296, 13.208625], [10.002126, 14.402731, 13.152734], [11.968516, 6.183924, 7.037555], [2.660915, 7.360626, 8.653404], [11.979295, 8.54268, 7.043645], [11.973664, 7.360273, 10.616319], [11.945485, 10.103137, 11.573083], [2.628604, 10.096569, 9.609517], [2.699689, 5.78879, 13.196747], [2.615645, 8.915813, 13.185012], [0.882151, 0.707709, 7.020795], [2.74723, 1.884212, 8.638121], [0.889507, 3.067229, 7.027144], [0.881276, 1.882483, 10.595434], [12.001385, 4.628759, 11.558128], [2.694566, 4.624514, 9.599419], [2.813171, 0.342926, 13.120674], [2.665584, 3.429078, 13.151368], [4.442199, 11.648561, 7.033304], [6.309404, 12.830146, 8.642703], [4.450426, 14.007672, 7.029989], [4.449319, 12.834088, 10.60377], [4.401155, 15.575139, 11.54909], [6.25906, 15.568614, 9.584997], [6.37492, 11.295018, 13.151312], [6.26066, 14.414743, 13.19754], [11.893681, 11.651457, 7.028833], [13.759419, 12.830682, 8.644878], [11.903102, 14.010634, 7.032807], [11.893904, 12.833918, 10.60372], [11.853005, 15.579318, 11.540251], [13.714692, 15.578399, 9.584428], [2.65572, 11.276057, 13.186058], [13.713334, 14.372386, 13.116184], [11.681737, 12.984167, 20.32484], [10.929864, 15.306356, 18.611161], [9.283285, 13.519644, 16.821444], [7.678044, 11.600756, 20.296384], [6.911286, 13.933674, 18.587062], [5.266605, 12.171188, 16.777511], [10.872411, 8.889654, 20.249483], [10.067554, 11.197331, 18.528681], [8.452123, 9.413063, 16.729012], [3.68748, 10.248625, 20.264683], [2.907882, 12.564876, 18.560511], [12.441729, 10.777851, 16.759061], [6.869911, 7.551691, 20.240037], [6.069518, 9.830531, 18.489285], [4.46376, 8.006633, 16.705494], [10.013178, 4.835711, 20.272299], [9.244601, 7.097167, 18.479785], [7.647307, 5.248706, 16.752477], [2.857326, 6.183019, 20.251948], [2.066703, 8.46068, 18.470978], [11.645611, 6.643893, 16.714725], [5.98961, 3.463542, 20.308338], [5.226025, 5.73019, 18.498183], [3.630151, 3.890923, 16.789928], [9.095179, 0.695191, 20.358069], [8.365017, 2.988149, 18.558461], [6.734006, 1.177933, 16.8413], [1.951486, 2.095482, 20.335139], [1.211946, 4.361087, 18.524309], [10.772555, 2.512781, 16.810938], [8.525733, 15.742327, 20.359626], [4.347546, 1.620752, 18.600978], [6.161886, 16.242499, 16.865559], [4.513074, 14.35225, 20.347977], [0.313132, 0.250741, 18.614915], [13.303077, 14.896171, 16.854536]]}}, "notes_on_the_results": {"warnings": ["One barrier is too near zero for this method to settle the type of alignment."]}, "run_times": ["relaxation in r²SCAN+rVV10, in our DFT code (108 atoms): 178 s on 16 vCPUs (AMD EPYC).", "single point in r²SCAN+rVV10, in our DFT code, 3 runs (36 to 108 atoms): 58 to 173 s each on 16 vCPUs (AMD EPYC, Intel Xeon)."]}